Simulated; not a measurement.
{"formula": "MnSe2", "space_group": "Pa-3", "property": "the band gap in LAK, TASK, mTASK or HLE17, semilocal stand-ins for a hybrid", "method": {"name": "a meta-GGA made for gaps, starting from the crystal as relaxed in r²SCAN", "program": "VASP 6.6.1", "settings": {"functional": "TASK"}, "run_in": "TASK", "in_general": "Each meta-GGA is self-consistent on the ground state's structure and magnetic order, without spin–orbit coupling. In our tests against measured gaps, mean errors for s–p semiconductors and wide-gap insulators were: TASK +0.1 and −0.5 eV, mTASK +0.4 and +0.5, LAK −0.2 and −2.4, HLE17 −0.3 and −1.7, and r²SCAN −0.6 and −2.5. All were low for oxides with empty d shells, and TASK averaged −0.7 in oxides and fluorides. VASP gives the levels, and our own scripts find the band edges. Any check in GPAW calls Libxc through a wrapper of our own for LAK and HLE17, and makes some of its PAW files afresh."}, "structure": {"cell": {"a": 6.407}, "sites": [["Mn", "4a", 0, 0, 0], ["Se", "8c", 0.3924, 0.3924, 0.3924]], "relaxed_in": "r²SCAN", "starting_structure": "a measured one from the Crystallography Open Database"}, "values": {"band_gap_in_TASK_in_eV": 1.29, "excess_of_the_least_direct_gap_over_the_band_gap_in_TASK_in_eV": 0.08}, "notes_on_the_results": {"notes": ["Band gap in TASK, by VASP, on the structure and in the magnetic order that r²SCAN gave: 1.29 eV, indirect. The least direct gap is 1.37 eV. That is in the zone of the magnetic cell, which is twice as large as the crystal's primitive cell and folds its bands.", "Band gap in r²SCAN itself, by our DFT code in the ground state: 0.77 eV, indirect.", "Moments within atomic spheres in TASK: Mn 4.52 μB (r²SCAN has 4.34)."]}, "run_times": {"this_calculation": ["VASP, TASK ground state and band-edge search, including its r²SCAN start (24 atoms, 48 k-points, spin-polarised): 2.1 h on 16 vCPUs (AMD EPYC)."]}}